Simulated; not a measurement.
{"formula": "CaNiPtO4", "space_group": "Imma", "property": "electric field gradients and quadrupole couplings", "method": {"name": "r²SCAN+U (U = 2.4 eV on Ni)", "program": "our DFT code", "known_error": "In our tests on 74 crystals, none a known magnet or with a U, 83 quadrupole couplings lay typically 10% from the measured ones, but small ones can be far off, and in four salts with nearly degenerate d orbitals Fe's Mössbauer splittings were mostly 1.6 to 3 times too large."}, "notes": ["The gradients are for atoms at rest. Vzz is the tensor's principal value of largest size. A coupling is the size of eQVzz/h, for the isotope's tabulated quadrupole moment Q (Stone, IAEA, INDC(NDS)-0833, 2021). A site's number counts its element's sites in the structure's order.", "Spin–orbit coupling is left out, which can move the gradients at and beside Pt. In our tests it moved some heavy elements' by next to nothing, and Bi's in Bi₂Se₃ by over half.", "The gradient at Ni is less sure than the known error says. In our repeats of gradients over 0.3 × 10²¹ V/m² that passed our other checks, our DFT code's and VASP's sizes differed by over a quarter at 17 of 48 sites of Ni and 12 of 44 of Ir, against 4% of all others.", "The gradients are those of the magnetic state, whose order, uneven filling of the orbitals or slight distortion can give a site a gradient or an asymmetry that the structure's symmetry forbids. Where it makes a site's atoms differ, the largest is given. An NQR line leaves out the hyperfine field of that order, which would split it.", "The remaining notes are on the crystal's structure and ground state.", "In our tests on oxides of divalent Mn or Ni, the gap in r²SCAN with a U was mostly too narrow, by up to 1.8 eV.", "r²SCAN+U can choose the wrong magnetic order, or give one to a crystal that really has none."], "structure": {"cell": {"a": 6.098, "b": 6.235, "c": 9.171}, "sites": [["Ca", "4e", 0, 0.25, 0.6374], ["Ni", "4c", 0.25, 0.25, 0.25], ["Pt", "4a", 0, 0, 0], ["O", "8h", 0, 0.0282, 0.2206], ["O", "8i", 0.2129, 0.25, 0.0159]], "relaxed_in": "r²SCAN+U (U = 2.4 eV on Ni)", "starting_structure": "a calculated one from the Alexandria database"}, "values": {"sites": {"Ca": {"Vzz_1e21_V_per_m2": -1.64, "asymmetry": 0.59, "isotope": "43Ca", "quadrupole_coupling_size_MHz": 1.62, "highest_NQR_line_MHz": 0.334}, "Ni": {"Vzz_1e21_V_per_m2": 6.48, "asymmetry": 0.14, "isotope": "61Ni", "quadrupole_coupling_size_MHz": 25.4, "highest_NQR_line_MHz": 12.7}, "Pt": {"Vzz_1e21_V_per_m2": null}, "O1": {"Vzz_1e21_V_per_m2": 10.6, "asymmetry": 0.36, "Vzz_axis": "towards a neighbouring Pt", "isotope": "17O", "quadrupole_coupling_size_MHz": 6.59, "highest_NQR_line_MHz": 1.93}, "O2": {"Vzz_1e21_V_per_m2": -11.3, "asymmetry": 0.55, "Vzz_axis": "at 83° to its shortest bond (to Pt)", "isotope": "17O", "quadrupole_coupling_size_MHz": 7.02, "highest_NQR_line_MHz": 2.0}}}, "ground_state": {"method": "r²SCAN+U", "program": "our DFT code", "energy_above_hull_meV_per_atom": 66, "magnetic_order": "antiferromagnetic"}, "notes_on_the_results": {"notes": ["In 10²¹ V/m², Vzz comes out as −18.5 (asymmetry 0.33) at Pt. That isn't given as a value, since it's what is left of large parts that cancel, on which our codes have disagreed.", "By Löwdin's projections, O1's p orbital along the axis of Vzz holds 1.53 electrons, and the two across it 1.78 each on average; O2's p orbital along the axis of Vzz holds 1.83 electrons, and the two across it 1.57 each on average. These counts move charge from anions to cations, so they compare only between sites with like neighbours, and to about 0.03 electron. In our tests such counts followed large changes of a gradient, but not always those of about 10%."]}, "run_times": {"this_property": ["Our DFT code, r²SCAN+U single point with electric field gradients (28 atoms, 108 k-points, spin-polarised): 52 s on 16 vCPUs (AMD EPYC).", "Our DFT code, r²SCAN+U single point (28 atoms, 108 k-points, spin-polarised): 51 s on 16 vCPUs (AMD EPYC).", "Together these used 27 vCPU-minutes."]}}